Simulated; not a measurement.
{"formula": "Ba8CaB6N12", "space_group": "Pm-3m", "property": "large polarons", "method": {"name": "r²SCAN, by Fröhlich's model and Feynman's solution of it, from the band masses, the Born charges and the vibrations at Γ", "program": "dft", "known_error": "In our tests on six simple semiconductors and halides, the electrons' coupling lay within 20% of the value that follows from measurements in five (listed by Devreese, arXiv:cond-mat/0004497) and was half of it in CuCl (whose measured phonon we took from memory), and holes, edges of d or f bands and compounds of Pb, Bi or Po weren't tested."}, "notes": ["But for a few atoms, the crystal's cell is nearly 2 copies of a smaller one. The smaller cell's bands and phonon branches are folded into this one's zone, so a gap may be direct, or a state or mode lie at Γ, only by that folding.", "Masses are in electron masses, at the polar phonons' energy from each band edge, and α is the Fröhlich coupling. The model leaves out short-range forces, which can trap a carrier whatever its α.", "The remaining notes are on the crystal's structure and ground state.", "The gap in r²SCAN is typically 20 to 30% too narrow, by our tests."], "caution": "Some of these results are doubtful; see the notes after them.", "structure": {"cell": {"a": 7.914}, "sites": [["Ba", "8g", 0.2613, 0.2613, 0.2613], ["Ca", "1a", 0, 0, 0], ["B", "3c", 0, 0.5, 0.5], ["B", "3d", 0.5, 0, 0], ["N", "6e", 0.3286, 0, 0], ["N", "6f", 0.1691, 0.5, 0.5]], "relaxed_in": "r²SCAN", "starting_structure": "a guess, made by putting other elements into another crystal's structure, and relaxing or resizing it with learned potentials"}, "values": {"electron_frohlich_coupling": null, "electron_polaron_binding_meV": null, "electron_polaron_mass_m_e": null, "hole_frohlich_coupling": null, "hole_polaron_binding_meV": null, "hole_polaron_mass_m_e": null, "mean_longitudinal_polar_phonon_meV": null}, "ground_state": {"method": "r²SCAN", "program": "dft", "energy_above_hull_meV_per_atom": 3, "magnetic_order": "none"}, "notes_on_the_results": {"notes": ["A vibration at Γ is too near zero to tell whether the crystal would distort. It lies at 15i cm⁻¹, and its kinetic energy is 90% Ba.", "ε∞ is 4.14. What follows is for the undistorted crystal, and leaves out any vibration that stays imaginary with the long wave's own field. By the others, 1/ε∞ − 1/ε₀, as a mean over directions, is 0.187. The longitudinal polar modes that screen most lie at about 39 meV. Of all this, only ε∞ counts as a value.", "Electrons: the conductivity mass is 0.48, and α uses ⟨√m⟩² = 0.47. Summed over the polar modes, α is 2.32, and with a mean phonon of 43 meV the length √(ħ/2mω) is 13.8 Å. The polaron is bound by 104 meV, and its mass is 0.76. None of these numbers for the electrons counts as a value, since the crystal may distort.", "Holes: the conductivity mass is 1.2, and α uses ⟨√m⟩² = 1.2, over 6 bands. Summed over the polar modes, α is 3.75, and with a mean phonon of 43 meV the length √(ħ/2mω) is 8.5 Å. The polaron is bound by 171 meV, and its mass is 2.9. The bands' mixing, which is left out, would make the polaron heavier. By direction and band, the masses run from about 0.54 to 2.8 or more, so one mass stands for them only roughly. None of these numbers for the holes counts as a value, since the crystal may distort."]}, "run_times": {"this_property": ["r²SCAN DFPT Γ-point phonons, permittivity and Born charges with their ground state (27 atoms, 32 k-points, further k-points of its own for the field's response): 52 s on 16 vCPUs (AMD EPYC).", "r²SCAN single point with band energies (27 atoms, 3×3×3 k-mesh, bands at 49 k-points): 15 s on 16 vCPUs (AMD EPYC).", "Together these used 18 vCPU-minutes."]}}